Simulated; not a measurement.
{"formula": "V2Ru3Ge", "space_group": "Cmmm", "property": "magnetic ordering temperature, exchange couplings and magnons", "method": {"name": "r²SCAN linear response, with a classical Monte Carlo", "program": "The DFT code and UppASD 6.0.2"}, "notes": ["The spins are turned slightly, with all the electrons free to relax, and the energy is mapped on E = −Σ J e·e over pairs of unit vectors, so a positive J favours parallel spins.", "The Curie–Weiss temperature is much rougher than an ordering temperature, and can have the wrong sign where couplings compete.", "A coupling's neighbours are the number of such pairs that an atom of its first site has, on average.", "An element's sites are numbered as they come in the structure.", "The remaining notes are on the crystal's structure and ground state.", "r²SCAN can give a metal moments that are too large, or that the real one lacks, and can choose the wrong order."], "caution": "Some of these results are doubtful; see the notes after them.", "structure": {"cell": {"a": 4.213, "b": 12.675, "c": 6.031}, "sites": [["V", "2a", 0, 0, 0], ["V", "2d", 0, 0, 0.5], ["V", "4i", 0, 0.3326, 0], ["Ru", "4l", 0, 0.5, 0.2482], ["Ru", "8n", 0, 0.1679, 0.2541], ["Ge", "4j", 0, 0.3393, 0.5]], "relaxed_in": "r²SCAN", "starting_structure": "a calculated one from the Alexandria database"}, "values": {"curie_temperature_K": 232, "mean_field_temperature_K": 333, "curie_weiss_temperature_K": 125, "model_keeps_the_order": true, "magnon_bandwidth_meV": 415, "spin_wave_stiffness_meV_Å2": 1120, "exchange_stiffness_pJ_per_m": 3.9, "mean_spins_with_what_they_induce_μB": {"V1": 0.7, "V2": 0.95, "V3": 0.83}, "chief_couplings": [{"pair": "V3–V3", "distance_Å": 2.97, "neighbours": 2, "spins": "parallel", "J_meV": 18.4}, {"pair": "V3–V3", "distance_Å": 4.21, "neighbours": 2, "spins": "parallel", "J_meV": 2.4}, {"pair": "V1–V3", "distance_Å": 2.99, "neighbours": 4, "spins": "parallel", "J_meV": 17.8}, {"pair": "V1–V2", "distance_Å": 3.02, "neighbours": 2, "spins": "opposed", "J_meV": 4.4}, {"pair": "V2–V2", "distance_Å": 4.21, "neighbours": 2, "spins": "parallel", "J_meV": -5.5}, {"pair": "V2–V3", "distance_Å": 4.25, "neighbours": 8, "spins": "opposed", "J_meV": -3.2}, {"pair": "V1–V1", "distance_Å": 4.21, "neighbours": 2, "spins": "parallel", "J_meV": -4.0}]}, "ground_state": {"method": "r²SCAN", "program": "dft", "energy_above_hull_meV_per_atom": 32, "magnetic_order": "ferrimagnetic", "kind_of_order_is_decided_in_this_method": false}, "notes_on_the_results": {"notes": ["In this calculation it is a metal.", "All of one atom's couplings add up to: V1 +67.7, V2 +23.5, V3 +105 meV. In such a sum each counts as positive where it favours this order. The model fades them out between 12 and 24 Å, and each sum is of the faded ones, though the chief couplings are given whole. In the model, parallel spins lie 17 meV per spin above this order, with the structure held.", "In the model this order is stable against every small turn, so no spiral, canting or other order lies lower.", "Moments this small change their size as they turn, which the model leaves out, so the temperatures may be wrong by a factor of two or more. In a ferrimagnet the Curie–Weiss temperature describes only the susceptibility far above the transition, and says little about the transition itself.", "The magnons are from linear spin-wave theory without anisotropy. Their stiffness is the geometric mean of three principal values that run from 760 to 1400 meV Å². The higher magnons would be broadened by the electrons' spin flips. The model holds these small moments at a fixed size, so its magnons may be far off.", "The response is on a k-mesh of 576 points, with a smearing of 0.1 eV.", "A metal's distant couplings converge slowly. In our test on 142 metals of up to 16 atoms, by the force theorem, a k-mesh 1.5 times as fine, with the couplings faded out by 36 Å, changed the mean-field temperature by a median 1%. It changed those stiffnesses and magnon speeds that we would give as values by a median 3%, and one in ten by over 14%, and it reversed the order's stability against small turns in 9 of the metals.", "The remaining notes are on the crystal's structure and ground state.", "The magnetic order is undecided, since the lowest states are too close to rank with confidence."]}, "run_times": {"this_property": ["r²SCAN single point (12 atoms, 120 k-points, spin-polarised, light settings): 8 s on 4 vCPUs (AMD EPYC).", "r²SCAN single point with exchange couplings (12 atoms, 576 k-points, spin-polarised): 8.2 min on 16 vCPUs (Intel Xeon).", "UppASD, classical Heisenberg Monte Carlo temperature scan with the model's ground state and spin waves (4 spins and 2,794 couplings per cell, supercells of some thousands of spins): 4.8 min on 4 vCPUs (AMD EPYC).", "Together these used 2.5 vCPU-hours."]}}